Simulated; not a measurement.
{"series": "Ions by the loss of Br from MCl2Br3, in the gas", "what_changes": "the central atom, M", "about": "These values are gathered from the members' own records, and the series may have further members that aren't given here. A pair of members is compared in the methods that have both. The methods disagree on it if two put it in opposite orders, each by more than any stated margin, and it's otherwise too close to tell if one is within that margin. Signs are counted likewise. A percentage is null where the mean size is within the margin. Agreement between methods doesn't show that they're right.", "quantities": [{"quantity": "the threshold at 0 K of dissociative attachment, with the electron on what is lost, in eV", "methods_and_checks": ["A threshold is the least energy that an electron has to bring for the parts at rest, with no barrier or resonance calculated, and a negative one means that the step gives out energy. Single points in PySCF, in a triple-zeta basis with diffuse functions (quadruple zeta for CCSD(T)), on ωB97X-D3(BJ) structures, with a shared spin–orbit shift and, unless the value is vertical, zero-point energy. A member may never have been made. Each ion has the lowest form that any start reached. Other isomers weren't searched for, and may lie lower. Thresholds of attachment aren't checked against measurements."], "members": [{"member": "e⁻ + TaCl2Br3 → TaCl2Br2 + Br⁻", "ωB97M-V": -0.55, "PBE0-D3(BJ)": -0.34, "r²SCAN-D4": -0.27, "B2GP-PLYP-D3(BJ)": -0.16, "CCSD(T)": -0.41}, {"member": "e⁻ + MoCl2Br3 → MoCl2Br2 + Br⁻", "ωB97M-V": -2.26, "PBE0-D3(BJ)": -2.0, "r²SCAN-D4": -1.89, "B2GP-PLYP-D3(BJ)": -1.72, "CCSD(T)": -2.0}, {"member": "e⁻ + WCl2Br3 → WCl2Br2 + Br⁻", "ωB97M-V": -1.37, "PBE0-D3(BJ)": -1.14, "r²SCAN-D4": -1.08, "B2GP-PLYP-D3(BJ)": -0.94, "CCSD(T)": -1.21}], "agreement": {"margin": 0.05, "all methods": {"on_each_member's_sign": {"agree": 3, "disagree": 0}, "on_each_pair's_order": {"agree": 3, "disagree": 0}}, "PBE0-D3(BJ) against ωB97M-V": {"on_each_member's_sign": {"agree": 3, "disagree": 0}, "on_each_pair's_order": {"agree": 3, "disagree": 0}, "mean_difference": 0.233, "mean_absolute_difference_as_percent_of_the_mean_size": 16.7, "mean_absolute_difference_in_changes_between_members_as_percent_of_their_mean_size": 2.9}, "r²SCAN-D4 against ωB97M-V": {"on_each_member's_sign": {"agree": 3, "disagree": 0}, "on_each_pair's_order": {"agree": 3, "disagree": 0}, "mean_difference": 0.313, "mean_absolute_difference_as_percent_of_the_mean_size": 22.5, "mean_absolute_difference_in_changes_between_members_as_percent_of_their_mean_size": 5.3}, "B2GP-PLYP-D3(BJ) against ωB97M-V": {"on_each_member's_sign": {"agree": 3, "disagree": 0}, "on_each_pair's_order": {"agree": 3, "disagree": 0}, "mean_difference": 0.453, "mean_absolute_difference_as_percent_of_the_mean_size": 32.5, "mean_absolute_difference_in_changes_between_members_as_percent_of_their_mean_size": 8.8}, "CCSD(T) against ωB97M-V": {"on_each_member's_sign": {"agree": 3, "disagree": 0}, "on_each_pair's_order": {"agree": 3, "disagree": 0}, "mean_difference": 0.187, "mean_absolute_difference_as_percent_of_the_mean_size": 13.4, "mean_absolute_difference_in_changes_between_members_as_percent_of_their_mean_size": 7.0}}}, {"quantity": "the threshold at 0 K of dissociative ionisation, in eV", "methods_and_checks": ["A threshold is the least energy that an electron has to bring for the parts at rest, with no barrier or resonance calculated, and a negative one means that the step gives out energy. Single points in PySCF, in a triple-zeta basis with diffuse functions (quadruple zeta for CCSD(T)), on ωB97X-D3(BJ) structures, with a shared spin–orbit shift and, unless the value is vertical, zero-point energy. A member may never have been made. Each ion has the lowest form that any start reached. Other isomers weren't searched for, and may lie lower. The check that follows covers only the members that are marked as within it. On 16 measured thresholds of dissociative ionisation (of halomethanes, three hydrides and three carbonyls), ωB97M-V is off by a mean of 0.25 eV (2.1%), which passes the limit of 3% that was set beforehand, as do its trends."], "members": [{"member": "e⁻ + TaCl2Br3 → TaCl2Br2⁺ + Br + 2 e⁻", "ωB97M-V": 9.83, "PBE0-D3(BJ)": 9.92, "r²SCAN-D4": 9.94, "B2GP-PLYP-D3(BJ)": 9.93, "CCSD(T)": 9.85}, {"member": "e⁻ + MoCl2Br3 → MoCl2Br2⁺ + Br + 2 e⁻", "ωB97M-V": 9.76, "PBE0-D3(BJ)": 9.84, "r²SCAN-D4": 9.84, "B2GP-PLYP-D3(BJ)": 9.84, "CCSD(T)": 9.82}, {"member": "e⁻ + WCl2Br3 → WCl2Br2⁺ + Br + 2 e⁻", "ωB97M-V": 9.97, "PBE0-D3(BJ)": 10.04, "r²SCAN-D4": 10.04, "B2GP-PLYP-D3(BJ)": 10.06, "CCSD(T)": 10.0}], "agreement": {"margin": 0.05, "all methods": {"on_each_member's_sign": {"agree": 3, "disagree": 0}, "on_each_pair's_order": {"agree": 2, "disagree": 0, "too_close_to_tell": 1}}, "PBE0-D3(BJ) against ωB97M-V": {"on_each_member's_sign": {"agree": 3, "disagree": 0}, "on_each_pair's_order": {"agree": 3, "disagree": 0}, "mean_difference": 0.08, "mean_absolute_difference_as_percent_of_the_mean_size": 0.8, "mean_absolute_difference_in_changes_between_members_as_percent_of_their_mean_size": 9.5}, "r²SCAN-D4 against ωB97M-V": {"on_each_member's_sign": {"agree": 3, "disagree": 0}, "on_each_pair's_order": {"agree": 3, "disagree": 0}, "mean_difference": 0.0867, "mean_absolute_difference_as_percent_of_the_mean_size": 0.9, "mean_absolute_difference_in_changes_between_members_as_percent_of_their_mean_size": 19.0}, "B2GP-PLYP-D3(BJ) against ωB97M-V": {"on_each_member's_sign": {"agree": 3, "disagree": 0}, "on_each_pair's_order": {"agree": 3, "disagree": 0}, "mean_difference": 0.09, "mean_absolute_difference_as_percent_of_the_mean_size": 0.9, "mean_absolute_difference_in_changes_between_members_as_percent_of_their_mean_size": 9.5}, "CCSD(T) against ωB97M-V": {"on_each_member's_sign": {"agree": 3, "disagree": 0}, "on_each_pair's_order": {"agree": 2, "disagree": 0, "too_close_to_tell": 1}, "mean_difference": 0.0367, "mean_absolute_difference_as_percent_of_the_mean_size": 0.4, "mean_absolute_difference_in_changes_between_members_as_percent_of_their_mean_size": 19.0}}}, {"quantity": "the threshold at 0 K of dissociative attachment, with the electron on what remains, in eV", "methods_and_checks": ["A threshold is the least energy that an electron has to bring for the parts at rest, with no barrier or resonance calculated, and a negative one means that the step gives out energy. Single points in PySCF, in a triple-zeta basis with diffuse functions (quadruple zeta for CCSD(T)), on ωB97X-D3(BJ) structures, with a shared spin–orbit shift and, unless the value is vertical, zero-point energy. A member may never have been made. Each ion has the lowest form that any start reached. Other isomers weren't searched for, and may lie lower. Thresholds of attachment aren't checked against measurements."], "members": [{"member": "e⁻ + TaCl2Br3 → TaCl2Br2⁻ + Br", "ωB97M-V": 0.6, "PBE0-D3(BJ)": 0.99, "r²SCAN-D4": 1.2, "B2GP-PLYP-D3(BJ)": 1.2, "CCSD(T)": 0.87}, {"member": "e⁻ + MoCl2Br3 → MoCl2Br2⁻ + Br", "note": "ωB97M-V is 0.41 eV from CCSD(T) for this value, so the main value is unsure. CCSD(T) is unsure, since its triples move it by 0.90 eV for this value.", "ωB97M-V": -2.04, "PBE0-D3(BJ)": -1.51, "r²SCAN-D4": -1.16, "B2GP-PLYP-D3(BJ)": -1.16, "CCSD(T)": -1.63}, {"member": "e⁻ + WCl2Br3 → WCl2Br2⁻ + Br", "note": "CCSD(T) is unsure, since its triples move it by 0.64 eV for this value.", "ωB97M-V": -0.52, "PBE0-D3(BJ)": -0.07, "r²SCAN-D4": 0.22, "B2GP-PLYP-D3(BJ)": 0.16, "CCSD(T)": -0.28}], "agreement": {"margin": 0.05, "all methods": {"on_each_member's_sign": {"agree": 2, "disagree": 1}, "on_each_pair's_order": {"agree": 3, "disagree": 0}}, "PBE0-D3(BJ) against ωB97M-V": {"on_each_member's_sign": {"agree": 3, "disagree": 0}, "on_each_pair's_order": {"agree": 3, "disagree": 0}, "mean_difference": 0.457, "mean_absolute_difference_as_percent_of_the_mean_size": 43.4, "mean_absolute_difference_in_changes_between_members_as_percent_of_their_mean_size": 5.3}, "r²SCAN-D4 against ωB97M-V": {"on_each_member's_sign": {"agree": 2, "disagree": 1}, "on_each_pair's_order": {"agree": 3, "disagree": 0}, "mean_difference": 0.74, "mean_absolute_difference_as_percent_of_the_mean_size": 70.3, "mean_absolute_difference_in_changes_between_members_as_percent_of_their_mean_size": 10.6}, "B2GP-PLYP-D3(BJ) against ωB97M-V": {"on_each_member's_sign": {"agree": 2, "disagree": 1}, "on_each_pair's_order": {"agree": 3, "disagree": 0}, "mean_difference": 0.72, "mean_absolute_difference_as_percent_of_the_mean_size": 68.4, "mean_absolute_difference_in_changes_between_members_as_percent_of_their_mean_size": 10.6}, "CCSD(T) against ωB97M-V": {"on_each_member's_sign": {"agree": 3, "disagree": 0}, "on_each_pair's_order": {"agree": 3, "disagree": 0}, "mean_difference": 0.307, "mean_absolute_difference_as_percent_of_the_mean_size": 29.1, "mean_absolute_difference_in_changes_between_members_as_percent_of_their_mean_size": 6.4}}}]}